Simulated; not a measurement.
{"formula": "Y7CoI12", "space_group": "R-3", "property": "large polarons", "method": {"name": "r²SCAN+rVV10, by Fröhlich's model and Feynman's solution of it, from the band masses, the Born charges and the vibrations at Γ, with the response to a field in r²SCAN", "program": "dft", "known_error": "In our tests on six simple semiconductors and halides, the electrons' coupling lay within 20% of the value that follows from measurements in five (listed by Devreese, arXiv:cond-mat/0004497) and was half of it in CuCl (whose measured phonon we took from memory), and holes, edges of d or f bands and compounds of Pb, Bi or Po weren't tested."}, "notes": ["Spin–orbit coupling is left out. Where an edge is made of the levels of I, other than s levels, it can change that carrier's mass severalfold, and the other values change with the mass.", "Masses are in electron masses, at the polar phonons' energy from each band edge, and α is the Fröhlich coupling. The model leaves out short-range forces, which can trap a carrier whatever its α.", "Here k is in the reciprocal vectors of the cell that is given."], "caution": "Some of these results are doubtful; see the notes after them.", "structure": {"cell": {"a": 15.338, "c": 10.704}, "sites": [["Y", "3a", 0, 0, 0], ["Y", "18f", 0.043, 0.1562, 0.3629], ["Co", "3b", 0, 0, 0.5], ["I", "18f", 0.0159, 0.5872, 0.1594], ["I", "18f", 0.0509, 0.1818, 0.8392]], "relaxed_in": "r²SCAN+rVV10", "starting_structure": "a calculated one from the Materials Cloud three-dimensional crystals database, as copied in the data set Massive Atomic Diversity"}, "values": {"electron_frohlich_coupling": null, "electron_polaron_binding_meV": null, "electron_polaron_mass_m_e": null, "hole_frohlich_coupling": null, "hole_polaron_binding_meV": null, "hole_polaron_mass_m_e": null, "mean_longitudinal_polar_phonon_meV": 19}, "ground_state": {"method": "r²SCAN+rVV10", "program": "dft", "energy_above_hull_meV_per_atom": 0, "magnetic_order": "none"}, "notes_on_the_results": {"notes": ["ε∞ is 7.04 and ε₀ is 10.5, and 1/ε∞ − 1/ε₀, as a mean over directions, is 0.0466. The longitudinal polar modes that screen most lie between 10 and 33 meV. One mean stands for them only roughly.", "Electrons, at the zone-boundary point k = (0.5, 0, 0.5): the conductivity mass is 1.1, and α uses ⟨√m⟩² = 3.5. Summed over the polar modes, α is 2.41, and with a mean phonon of 19 meV the length √(ħ/2mω) is 7.6 Å. The polaron is bound by 47.1 meV, and its mass is 1.6. With the band's anisotropy, the coupling is taken to add to the polaron's mass as α = 2.03 would in a round band. By direction and band, the masses run from about 1.3 to 54 or more, so one mass stands for them only roughly. None of these numbers for the electrons counts as a value, since in some directions their band turns back short of the energy at which its mass is fitted, which can make the conductivity mass several times too light, and since in r²SCAN+rVV10 another valley at a point near k = (0, 0, 0.51), or a flat stretch of the band, lies within 0.05 eV of their edge, and the model leaves that out.", "Holes, at the zone-boundary point k = (0.5, 0.5, 0): the conductivity mass is 1.5, and α uses ⟨√m⟩² = 2.1. Summed over the polar modes, α is 1.87, and with a mean phonon of 19 meV the length √(ħ/2mω) is 9.7 Å. The polaron is bound by 36.3 meV, and its mass is 2.6. With the band's anisotropy, the coupling is taken to add to the polaron's mass as α = 2.55 would in a round band. By direction and band, the masses run from about 0.83 to 19 or more, so one mass stands for them only roughly. None of these numbers for the holes counts as a value, since in r²SCAN+rVV10 another valley at a point near k = (0.47, −0.07, 0.14), or a flat stretch of the band, lies within 0.05 eV of their edge, and the model leaves that out.", "With so narrow a calculated gap, ε∞ and a light band's mass can be far off, and the polarons' values with them.", "The remaining notes are on the crystal's structure and ground state.", "The ground state's band edges weren't searched for again with spin–orbit coupling, so its gap with that may be too wide.", "In r²SCAN+rVV10, a gap as narrow as this crystal's is often half the real one, or less."]}, "run_times": {"this_property": ["r²SCAN+rVV10 finite-difference Γ-point phonons with their ground state (20 atoms, 4×4×4 k-mesh): 10 min on 16 vCPUs (AMD EPYC).", "r²SCAN DFPT permittivity and Born charges with their ground state (20 atoms, 4×4×4 k-mesh, further k-points of its own for the field's response): 2.5 min on 16 vCPUs (AMD EPYC).", "r²SCAN+rVV10 single point with band energies, 5 runs (20 atoms, 28 k-points): from 13 s (bands at 7 k-points) to 80 s (bands at 189 k-points) on 16 vCPUs (AMD EPYC), summing to 3.2 min.", "Together these used 4.3 vCPU-hours."]}}